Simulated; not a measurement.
{"material": "Ag(111) on NiGe(210) (MnP structure)", "family": "metal films on silicides and a germanide", "design": {"metal": "Ag(111)", "substrate": "NiGe(210)"}, "interface": "Ag(111) on NiGe(210) (MnP structure)", "metal_structure": "fcc", "model": "A clean film on a clean face, at 0 K. It is strained to a common cell with at least six of its atoms to a layer, and never to a smaller one or a multiple of that, even where the two lattices match, so it usually meets the face at many different sites. The work of adhesion is the work to part them, or twice the metal's surface energy if that is less. The contact angle follows from it by the Young–Dupré equation.", "method": "r²SCAN+rVV10 with PAW at 450 eV, in the DFT code. The learned potential PET-MAD searched for the face's reconstruction and the film's placing, and DFT relaxed the lowest that it found, with the ceramic's lower half held and the film's outer layers rigid. There is no dipole correction. Each material's crystal and surface energy, and an insulator's band edges, were calculated once beforehand, and aren't among this design's timed runs.", "check_against_measurements": {"summary": "No measurement of wetting was found for these crystals, so the values are unchecked. On insulating oxides and halides, the same method's changes were 0.73 J/m² off, against 0.84 for predicting none.", "properties": {}}, "work_of_adhesion_J_per_m2": 1.91, "work_to_part_J_per_m2": 1.91, "work_to_part_before_sides_relax_J_per_m2": 2.21, "work_to_part_by_PET_MAD_J_per_m2": 1.39, "given_back_as_sides_relax_J_per_m2": {"film": 0.21, "ceramic": 0.09}, "contact_angle_degrees": 57, "metal_surface_energy_J_per_m2": 1.24, "ceramic_surface_energy_mean_of_both_faces_J_per_m2": 1.72, "first_layer_above_highest_ceramic_atom_angstrom": 1.87, "first_layer_to_nearest_ceramic_atom": {"Ag–Ge": {"least_angstrom": 2.44, "mean_angstrom": 2.73, "film_atoms": 14, "film_atoms_near_the_least": 10, "near_means_within_angstrom": 0.35}, "Ag–Ni": {"least_angstrom": 2.57, "mean_angstrom": 2.88, "film_atoms": 14, "film_atoms_near_the_least": 9, "near_means_within_angstrom": 0.35}}, "in_the_top_angstrom_of_a_cell_of_the_bare_face": "2 Ge and 2 Ni", "area_angstrom2": 100.3, "film_principal_strains": [0.0407, -0.0427], "angle_as_laid_between_film_shortest_in_plane_bond_and_face_shortest_repeat_degrees": 0.0, "k_mesh": [5, 2, 1], "crystals": ["NiGe is indexed in Pnma, with a = 5.301 Å, b = 3.433 Å, c = 5.782 Å, as DFT relaxed it. It started from the Crystallography Open Database's entry 9008935, which PET-MAD relaxed first."], "structure_relaxed_by_PET_MAD": {"cell_angstrom": [[0.0, 5.782, 0.0], [-17.349, 0.0, 0.0], [0.0, 0.0, 27.806]], "elements": ["Ge", "Ge", "Ge", "Ge", "Ni", "Ni", "Ni", "Ni", "Ni", "Ni", "Ni", "Ni", "Ge", "Ge", "Ge", "Ge", "Ge", "Ge", "Ge", "Ge", "Ni", "Ni", "Ni", "Ni", "Ni", "Ni", "Ni", "Ni", "Ge", "Ge", "Ge", "Ge", "Ge", "Ge", "Ge", "Ge", "Ni", "Ni", "Ni", "Ni", "Ni", "Ni", "Ni", "Ni", "Ge", "Ge", "Ge", "Ge", "Ge", "Ge", "Ge", "Ge", "Ni", "Ni", "Ni", "Ni", "Ni", "Ni", "Ni", "Ni", "Ge", "Ge", "Ge", "Ge", "Ag", "Ag", "Ag", "Ag", "Ag", "Ag", "Ag", "Ag", "Ag", "Ag", "Ag", "Ag", "Ag", "Ag", "Ag", "Ag", "Ag", "Ag", "Ag", "Ag", "Ag", "Ag", "Ag", "Ag", "Ag", "Ag", "Ag", "Ag", "Ag", "Ag", "Ag", "Ag", "Ag", "Ag", "Ag", "Ag", "Ag", "Ag", "Ag", "Ag", "Ag", "Ag", "Ag", "Ag", "Ag", "Ag", "Ag", "Ag", "Ag", "Ag", "Ag", "Ag", "Ag", "Ag", "Ag", "Ag"], "positions_angstrom": [[-2.735, 2.131, 5.501], [-11.41, 2.131, 5.501], [-7.071, 0.762, 5.5], [-15.746, 0.762, 5.5], [-4.778, 1.052, 5.89], [-13.452, 1.052, 5.89], [-0.441, 1.838, 5.889], [-9.115, 1.838, 5.889], [-6.066, 4.835, 6.836], [-14.74, 4.835, 6.836], [-1.729, 3.838, 6.836], [-10.403, 3.838, 6.836], [-8.047, 3.65, 6.747], [-16.721, 3.65, 6.747], [-3.71, 5.022, 6.747], [-12.384, 5.022, 6.747], [-5.585, 2.498, 7.448], [-14.259, 2.498, 7.448], [-1.247, 0.392, 7.448], [-9.921, 0.392, 7.448], [-7.528, 1.122, 7.849], [-16.203, 1.122, 7.849], [-3.192, 1.768, 7.849], [-11.866, 1.768, 7.849], [-0.14, 4.674, 8.862], [-8.815, 4.674, 8.862], [-4.478, 3.999, 8.862], [-13.152, 3.999, 8.862], [-2.131, 3.388, 9.092], [-10.806, 3.388, 9.092], [-6.468, 5.285, 9.092], [-15.143, 5.285, 9.092], [-8.199, 2.444, 9.614], [-16.864, 2.45, 9.606], [-3.872, 0.446, 9.587], [-12.531, 0.444, 9.636], [-1.5, 1.122, 9.775], [-10.161, 1.098, 9.79], [-5.843, 1.781, 9.788], [-14.502, 1.777, 9.798], [-2.85, 4.638, 10.91], [-11.487, 4.617, 10.934], [-7.168, 4.047, 10.924], [-15.846, 4.048, 10.935], [-4.834, 3.331, 11.211], [-13.501, 3.29, 11.261], [-0.477, 5.381, 11.2], [-9.149, 5.364, 11.257], [-2.286, 2.29, 11.786], [-10.944, 2.265, 11.769], [-6.61, 0.642, 11.857], [-15.283, 0.646, 11.854], [-4.288, 1.101, 11.858], [-12.925, 1.019, 11.969], [-8.593, 1.846, 11.926], [-17.303, 1.834, 11.89], [-5.469, 4.75, 12.933], [-14.279, 4.684, 12.958], [-1.24, 4.004, 12.876], [-9.836, 3.911, 12.949], [-7.479, 3.498, 13.184], [-16.29, 3.438, 13.184], [-3.134, 5.374, 13.12], [-11.94, 5.035, 13.201], [-3.433, 4.628, 15.439], [-3.404, 7.689, 14.605], [-5.864, 6.387, 15.053], [-8.449, 5.366, 14.933], [-5.884, 9.209, 15.25], [-8.528, 8.159, 15.256], [-10.947, 7.238, 14.385], [-13.322, 5.91, 15.262], [-10.876, 9.962, 15.402], [-13.396, 8.743, 14.88], [-15.833, 7.318, 15.071], [-0.956, 5.956, 14.844], [-15.784, 10.321, 15.375], [-0.92, 8.844, 15.268], [-1.829, 4.495, 17.645], [-1.892, 7.368, 17.432], [-4.372, 6.173, 17.569], [-6.85, 4.93, 17.501], [-4.338, 8.998, 17.612], [-6.836, 7.781, 17.54], [-9.336, 6.561, 17.441], [-11.802, 5.39, 17.668], [-9.306, 9.469, 17.648], [-11.79, 8.196, 17.386], [-14.298, 7.06, 17.567], [-16.788, 5.856, 17.555], [-14.21, 9.906, 17.597], [-16.725, 8.696, 17.612], [-0.224, 4.284, 19.954], [-0.224, 7.175, 19.954], [-2.702, 5.936, 19.954], [-5.18, 4.697, 19.954], [-2.702, 8.827, 19.954], [-5.18, 7.588, 19.954], [-7.659, 6.349, 19.954], [-10.137, 5.11, 19.954], [-7.659, 9.24, 19.954], [-10.137, 8.001, 19.954], [-12.616, 6.762, 19.954], [-15.094, 5.523, 19.954], [-12.616, 9.653, 19.954], [-15.094, 8.414, 19.954], [-3.528, 4.56, 22.306], [-3.528, 7.45, 22.306], [-6.007, 6.212, 22.306], [-8.485, 4.972, 22.306], [-6.007, 9.102, 22.306], [-8.485, 7.864, 22.306], [-10.964, 6.624, 22.306], [-13.442, 5.386, 22.306], [-10.964, 9.515, 22.306], [-13.442, 8.276, 22.306], [-15.92, 7.038, 22.306], [-1.05, 5.798, 22.306], [-15.92, 9.928, 22.306], [-1.05, 8.69, 22.306]]}, "structure_relaxed_by_DFT": {"cell_angstrom": [[0.0, 5.782, 0.0], [-17.349, 0.0, 0.0], [0.0, 0.0, 27.806]], "elements": ["Ge", "Ge", "Ge", "Ge", "Ni", "Ni", "Ni", "Ni", "Ni", "Ni", "Ni", "Ni", "Ge", "Ge", "Ge", "Ge", "Ge", "Ge", "Ge", "Ge", "Ni", "Ni", "Ni", "Ni", "Ni", "Ni", "Ni", "Ni", "Ge", "Ge", "Ge", "Ge", "Ge", "Ge", "Ge", "Ge", "Ni", "Ni", "Ni", "Ni", "Ni", "Ni", "Ni", "Ni", "Ge", "Ge", "Ge", "Ge", "Ge", "Ge", "Ge", "Ge", "Ni", "Ni", "Ni", "Ni", "Ni", "Ni", "Ni", "Ni", "Ge", "Ge", "Ge", "Ge", "Ag", "Ag", "Ag", "Ag", "Ag", "Ag", "Ag", "Ag", "Ag", "Ag", "Ag", "Ag", "Ag", "Ag", "Ag", "Ag", "Ag", "Ag", "Ag", "Ag", "Ag", "Ag", "Ag", "Ag", "Ag", "Ag", "Ag", "Ag", "Ag", "Ag", "Ag", "Ag", "Ag", "Ag", "Ag", "Ag", "Ag", "Ag", "Ag", "Ag", "Ag", "Ag", "Ag", "Ag", "Ag", "Ag", "Ag", "Ag", "Ag", "Ag", "Ag", "Ag", "Ag", "Ag", "Ag", "Ag"], "positions_angstrom": [[-2.735, 2.131, 5.501], [-11.41, 2.131, 5.501], [-7.071, 0.762, 5.5], [-15.746, 0.762, 5.5], [-4.778, 1.052, 5.89], [-13.452, 1.052, 5.89], [-0.441, 1.838, 5.889], [-9.115, 1.838, 5.889], [-6.066, 4.835, 6.836], [-14.74, 4.835, 6.836], [-1.729, 3.838, 6.836], [-10.403, 3.838, 6.836], [-8.047, 3.65, 6.747], [-16.721, 3.65, 6.747], [-3.71, 5.022, 6.747], [-12.384, 5.022, 6.747], [-5.585, 2.498, 7.448], [-14.259, 2.498, 7.448], [-1.247, 0.392, 7.448], [-9.921, 0.392, 7.448], [-7.528, 1.122, 7.849], [-16.203, 1.122, 7.849], [-3.192, 1.768, 7.849], [-11.866, 1.768, 7.849], [-0.14, 4.674, 8.862], [-8.815, 4.674, 8.862], [-4.478, 3.999, 8.862], [-13.152, 3.999, 8.862], [-2.131, 3.388, 9.092], [-10.806, 3.388, 9.092], [-6.468, 5.285, 9.092], [-15.143, 5.285, 9.092], [-8.227, 2.447, 9.588], [-16.89, 2.454, 9.585], [-3.902, 0.447, 9.565], [-12.558, 0.442, 9.616], [-1.516, 1.109, 9.781], [-10.177, 1.085, 9.802], [-5.857, 1.791, 9.79], [-14.518, 1.791, 9.809], [-2.855, 4.653, 10.874], [-11.485, 4.629, 10.907], [-7.157, 4.025, 10.89], [-15.847, 4.037, 10.906], [-4.821, 3.324, 11.21], [-13.493, 3.292, 11.266], [-0.463, 5.388, 11.197], [-9.127, 5.366, 11.258], [-2.313, 2.314, 11.77], [-10.959, 2.257, 11.787], [-6.631, 0.641, 11.856], [-15.312, 0.64, 11.863], [-4.302, 1.091, 11.836], [-12.943, 1.011, 11.945], [-8.599, 1.867, 11.894], [-17.325, 1.849, 11.867], [-5.462, 4.753, 12.902], [-14.294, 4.678, 12.944], [-1.244, 4.02, 12.847], [-9.84, 3.918, 12.923], [-7.486, 3.53, 13.146], [-16.306, 3.447, 13.153], [-3.133, 5.367, 13.083], [-11.958, 5.014, 13.164], [-3.443, 4.631, 15.384], [-3.412, 7.699, 14.519], [-5.878, 6.398, 15.011], [-8.451, 5.363, 14.912], [-5.876, 9.214, 15.189], [-8.513, 8.16, 15.196], [-10.941, 7.177, 14.436], [-13.347, 5.883, 15.214], [-10.874, 9.939, 15.339], [-13.395, 8.719, 14.839], [-15.833, 7.306, 14.995], [-0.971, 5.949, 14.844], [-15.797, 10.311, 15.331], [-0.933, 8.831, 15.208], [-1.828, 4.482, 17.553], [-1.908, 7.349, 17.345], [-4.384, 6.155, 17.487], [-6.857, 4.911, 17.421], [-4.338, 8.983, 17.528], [-6.836, 7.765, 17.456], [-9.337, 6.554, 17.37], [-11.804, 5.389, 17.574], [-9.313, 9.459, 17.558], [-11.798, 8.19, 17.312], [-14.306, 7.042, 17.482], [-16.794, 5.835, 17.483], [-14.204, 9.883, 17.507], [-16.729, 8.662, 17.518], [-0.229, 4.286, 19.826], [-0.229, 7.177, 19.826], [-2.707, 5.938, 19.826], [-5.186, 4.699, 19.826], [-2.707, 8.829, 19.826], [-5.186, 7.59, 19.826], [-7.664, 6.351, 19.826], [-10.142, 5.112, 19.826], [-7.664, 9.242, 19.826], [-10.142, 8.003, 19.826], [-12.621, 6.764, 19.826], [-15.099, 5.525, 19.826], [-12.621, 9.655, 19.826], [-15.099, 8.416, 19.826], [-3.533, 4.561, 22.179], [-3.533, 7.452, 22.179], [-6.012, 6.213, 22.179], [-8.49, 4.974, 22.179], [-6.012, 9.104, 22.179], [-8.49, 7.865, 22.179], [-10.968, 6.626, 22.179], [-13.447, 5.387, 22.179], [-10.968, 9.517, 22.179], [-13.447, 8.278, 22.179], [-15.925, 7.039, 22.179], [-1.055, 5.8, 22.179], [-15.925, 9.93, 22.179], [-1.055, 8.691, 22.179]]}, "run_times": ["search of a film's placings with PET-MAD (120 atoms): 99 s on 16 vCPUs (AMD EPYC).", "r²SCAN+rVV10 relaxation of a slab, 5 runs (56 to 120 atoms): 67 to 929 s each on 16 vCPUs (AMD EPYC, Intel Xeon)."]}